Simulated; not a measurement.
{"formula": "CaLaCuAl7", "space_group": "P4mm", "property": "surface energy and work function", "of": {"face": "(1 1 2)", "terminations": ["half a plane of Al, with Al at 0.12 Å and CaLaAl4 at 0.60 Å beneath it as cut", "half a plane of Al, with CuAl at 1.40 Å beneath it as cut"]}, "method": {"name": "r²SCAN on a slab", "program": "dft", "known_error": "In our r²SCAN tests, work functions were 0.2 eV too low on average and up to 0.7 (37 faces of 16 crystals), and five elements' mean surface energies within 21% of measurement; compounds' are untested."}, "notes": ["The surface stress is rough: in our test on one face of a metal, it went from 0.8 to 1.9 N/m with the mesh and the thickness.", "The cut leaves half of one plane on each side, and a face that ends in a whole plane can have very different values.", "The cut breaks 13.9 Al–Al (2.55 to 3.01 Å), 11.9 La–Al (3.25 to 3.60 Å), 7.9 Ca–Al (3.20 to 3.46 Å), 2.6 Ca–Cu (3.29 Å) and 2.6 Cu–Al (2.47 Å) bonds per nm², for the two new faces together.", "The slab's two sides differ, so its energy and stress are their means, and any pair of numbers is in the order of the terminations.", "The slab is bare and stoichiometric. A learned potential (PET-OMat) chose its cut and starting positions, from which r²SCAN relaxed it, with its middle held. A reconstruction may have been missed, and no other thickness was tried."], "caution": "Some of these results are doubtful; see the notes after them.", "values": {"mean_surface_energy_J_per_m2": 1.08, "work_function_eV": [3.91, 4.04], "mean_tensile_surface_stress_averaged_over_directions_N_per_m": 1.2, "outer_atoms_move_out_from_slab_middle_A": [{"Al": 0.18}, {"Al": -0.22}]}, "structure": {"cell": {"a": 4.257, "c": 11.062}, "sites": [["Ca", "1a", 0, 0, 0], ["La", "1b", 0.5, 0.5, 0.4904], ["Cu", "1b", 0.5, 0.5, 0.1194], ["Al", "1a", 0, 0, 0.3795], ["Al", "1a", 0, 0, 0.6104], ["Al", "1b", 0.5, 0.5, 0.9023], ["Al", "2c", 0.5, 0, 0.2329], ["Al", "2c", 0.5, 0, 0.7532]], "relaxed_in": "r²SCAN", "starting_structure": "a calculated one, made by putting other elements into a structure from the Materials Project or the Crystallography Open Database and relaxing it with the learned potential PET-OMat", "slab": {"atoms": 80, "thickness_A": 10.6, "surface_cell": {"a": 6.02, "b": 25.19, "gamma": 90.0}}}, "ground_state": {"method": "r²SCAN", "program": "dft", "energy_above_hull_meV_per_atom": 3, "magnetic_order": "none"}, "notes_on_the_results": {"notes": ["Relaxing moves Al atoms by up to 1.2 Å, so the values are of a face that has rearranged, and may no longer end as it was cut.", "Another cut of this face gives 1.01 J/m², as the mean of its two sides."]}, "run_times": {"this_property": ["The learned potential PET-OMat, first guess at the structure, which DFT may not use (10 atoms): 9 s on 4 vCPUs (AMD EPYC).", "The learned potential PET-OMat, screening and relaxations of candidate slabs, 3 runs (at most 112 atoms): from 32 s (1 face) to 2.9 min (13 faces) on 16 vCPUs, summing to 4.1 min.", "r²SCAN relaxation in a fixed cell, 5 runs (cell with vacuum): from 9 s (10 atoms, 81 k-points, 4 steps) to 3.0 min (80 atoms, 12 k-points, 6 steps) on 16 vCPUs (AMD EPYC), summing to 4.9 min.", "r²SCAN single point, 9 runs: from 11 s (10 atoms, 1,040 k-points) to 3.1 min (80 atoms, 27 k-points, cell with vacuum) on 16 vCPUs, summing to 8.3 min.", "r²SCAN single point (10 atoms, 169 k-points, cell with vacuum): 19 s on 4 vCPUs (Intel Xeon).", "Together these used 4.6 vCPU-hours.", "These runs were for 5 cuts of its faces together."]}}